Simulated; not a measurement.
{"formula": "Pu2Br8F", "space_group": "C2/m", "property": "relaxed structure and formation energy", "method": {"name": "r²SCAN+rVV10", "program": "dft", "known_error": "On compounds of Pa to Cm in our tests, with or without rVV10, it missed over 50 measured formation enthalpies by 0.07 to 0.08 eV per atom and 147 volumes by 2.2% on average."}, "notes": ["A learned potential took the relaxation's first steps, and DFT finished it. No distortion of lower symmetry was looked for, except any that an order of spins or orbitals brings, so the crystal may be unstable against one.", "The values with spin–orbit coupling rest on a further run, with no atom moved and the spins started along c. All the others leave it out. With Pa to Cm we haven't tested the coupling's effect on the formation energy against measurement, and it can differ much between functionals and between programs.", "The hull is built from a list of measured and predicted phases of these elements, in the same method. Most of those were relaxed by a learned potential and then loosely by DFT, which in a few left the potential's cell as it was.", "In our tests the cohesive energies of Th to Cm missed by up to 1 eV per atom.", "The density takes Pu's mass number as 244.", "The states at the Fermi level are averaged over about 0.1 eV.", "A label such as Br1 counts that element's sites, in the structure's order.", "The formation energy is relative to distorted δ-Pu (not its usual form, antiferromagnetic in r²SCAN+rVV10, unlike the real metal), solid Br₂ and F₂ molecules.", "Our list of phases has no other structure of this formula, so none was compared.", "A partly filled 5f shell has several states in r²SCAN, and a calculation can end in one that is up to 0.1 eV per atom above the lowest, with another gap and another ranking of the magnetic orders. An order of the 5f electrons can distort a crystal far more here than it really does: in our tests it strained a cubic one by 3.5%.", "The moments on plutonium are the spins alone, without the orbital moment, which opposes the spin and is usually as large or larger. The real moments on plutonium, and their order, may be quite different, or they may vanish.", "Plutonium has no stable isotope, so this crystal is radioactive.", "r²SCAN+rVV10 can give a metal moments that are too large, or that the real one lacks, and can choose the wrong order."], "caution": "Some of these results are doubtful; see the notes after them.", "structure": {"cell": {"a": 11.001, "b": 14.418, "c": 5.623, "beta": 118.7}, "sites": [["Pu", "4g", 0, 0.1548, 0], ["Br", "4g", 0, 0.3425, 0], ["Br", "4h", 0, 0.1314, 0.5], ["Br", "8j", 0.225, 0.3561, 0.7456], ["F", "2a", 0, 0, 0]], "relaxed_in": "r²SCAN+rVV10", "before_relaxation": {"source": "a calculated one from the Alexandria database", "space_group": "Immm", "cell": {"a": 5.659, "b": 11.031, "c": 16.147}, "sites": [["Pu", "4i", 0, 0, 0.1388], ["Br", "4i", 0, 0, 0.3037], ["Br", "4j", 0.5, 0, 0.1273], ["Br", "8l", 0, 0.24, 0.1384], ["F", "2a", 0, 0, 0]]}}, "values": {"formation_energy_eV_per_atom": -1.534, "energy_above_hull_meV_per_atom": 177, "cohesive_energy_eV_per_atom": 3.37, "band_gap_eV": 0.0, "states_at_fermi_level_per_eV_per_atom": 0.46, "unenhanced_sommerfeld_coefficient_mJ_per_K2_per_mol_of_atoms": 1.07, "density_g_per_cm3": 4.87, "volume_Å3_per_atom": 35.56, "magnetic_order": "ferromagnetic", "kind_of_order_is_decided_in_this_method": false, "net_moment_μB_per_formula_unit": 7.0, "formation_energy_with_spin_orbit_eV_per_atom": -1.558, "band_gap_with_spin_orbit_eV": 0.0, "states_at_fermi_level_with_spin_orbit_per_eV_per_atom": 0.51, "dimensions_of_bonding": 1, "is_polar": false, "nearest_neighbours_Å": {"Pu–F": 2.23, "Pu–Br": 2.66}, "neighbours": {"Pu": "1 F at 2.23 Å and 5 Br (2 at 2.66, 1 at 2.71 and 2 at 2.83 Å) [PuFBr₅ octahedron, angles 83 to 97°]", "Br1": "1 Pu at 2.71 Å", "Br2": "2 Pu at 2.83 Å (166° apart)", "Br3": "1 Pu at 2.66 Å", "F": "2 Pu at 2.23 Å (180° apart)"}, "lowest_mixture_of_other_formulas": [{"formula": "PuBr4", "space_group": "C2/c", "share_of_atoms": 0.758, "formation_energy_eV_per_atom": -1.583, "structure_is_by_analogy": true}, {"formula": "PuF3", "space_group": "P6_3cm", "share_of_atoms": 0.121, "formation_energy_eV_per_atom": -4.221, "structure_is_by_analogy": true}, {"formula": "Br2", "share_of_atoms": 0.121}], "energy_above_that_mixture_meV_per_atom": 177}, "notes_on_the_results": {"notes": ["The crystal's relaxation began in space group Immm with 11 atoms in the primitive cell, and didn't keep that symmetry.", "Through its 5 Br and 1 F, Pu shares corners with 3 Pu (Pu–F/Br–Pu 166 to 180°).", "The strongest bonds, judged by their lengths, form chains, and the shortest contact between those is Br–Br at 3.41 Å.", "The magnetic order is undecided, since an order that lay near or below parallel spins in rougher runs has no final run on this structure.", "r²SCAN puts the filled 5f levels of plutonium too high and the empty ones too low, which can close a gap, and then makes its magnetic order unreliable. Such salts are usually insulators, so the real crystal may well have a gap."]}, "run_times": {"relaxation_and_ground_state": ["The learned potential PET-OMat, first guess at the structure, which DFT may not use (11 atoms): 9 s on 4 vCPUs (Intel Xeon).", "r²SCAN+rVV10 single point, 8 runs (11 atoms, spin-polarised): from 1.7 min to 8.0 min (both of those: 48 k-points, light settings) on 4 vCPUs (Intel Xeon), summing to 29 min.", "r²SCAN+rVV10 single point, 15 runs (spin-polarised): from 40 s (22 atoms, 36 k-points, light settings) to 3.9 min (22 atoms, 30 k-points, light settings) on 16 vCPUs, summing to 25 min.", "r²SCAN+rVV10 relaxation, 7 runs (spin-polarised): from 2.6 min (11 atoms, 288 k-points, 3 steps) to 17 min (22 atoms, 63 k-points, 10 steps) on 16 vCPUs, summing to 54 min.", "r²SCAN+rVV10 single point with band energies, 2 runs (11 atoms, 288 k-points, spin-polarised): 3.2 min (bands at 26 k-points) and 3.5 min (bands at 189 k-points) on 16 vCPUs (Intel Xeon).", "r²SCAN+rVV10 single point with density of states (11 atoms, 45 k-points, 360-point k-mesh for the density of states, spin-polarised): 2.3 min on 16 vCPUs (Intel Xeon).", "r²SCAN+rVV10+SOC single point with density of states (11 atoms, 45 k-points, 360-point k-mesh for the density of states): 4.7 min on 16 vCPUs (AMD EPYC).", "Together these used 27 vCPU-hours."]}}